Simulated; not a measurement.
{"formula": "HgRhPuO6", "space_group": "P-31c", "property": "orbital make-up of the electronic states", "method": {"name": "r²SCAN, with Löwdin's projections of the states", "program": "our DFT code", "known_error": "In our tests on 61 crystals, our DFT code and VASP agreed within 0.05 eV on a centre and 1 point on a share nine times in ten, but another choice of orbitals often changes a share by 10 to 60% of itself, and typically moves a centre by 0.1 eV, or by 0.3 for an early metal's d and 0.7 for a metal's p."}, "notes": ["Our DFT code projects the states on free atoms' orbitals, made orthogonal by Löwdin's method, and our own script averages over energy, so counts and shares are approximate.", "A shell's centre is the mean energy of the middle 80% of its filled states, over all its element's atoms, and its marks are the means around their 10% and 90% points. Its count includes its share of the bonds, so a formally empty shell has one too.", "What a shell has below the lowest energy that is counted, as in the 2s bands of N, O and F, is left out, so its count can be short.", "Energies are from the valence-band top, and states are counted down to −12 eV, or −17 for Hg 5d. A shell may have gaps between its marks, so its centre is a mean and needn't be a level. Weight in a distant band can pull a mark far out, and the centre too.", "In reality the 5f states of Pu are much changed by spin–orbit coupling and by correlation, which are left out, so their figures are only a rough guide.", "The shares of the highest filled and the lowest empty state are means over any states that are degenerate with them. Those within 0.3 eV can differ, since a flatter band nearby can outweigh that state.", "The rest of the states lies in shells that aren't named, such as most elements' outer s, or in no orbital, as between the atoms. Most metals' empty p shells aren't projected on, so their neighbours' counts and shares take in part of that weight.", "The d shell of Pu is wide enough to take in part of the neighbours' states, so its weight in the filled states can be too high.", "These states are calculated without spin–orbit coupling, which would split Hg 5d.", "The remaining notes are on the crystal's structure and ground state.", "A partly filled 5f shell has several states in r²SCAN, and a calculation can end in one that is up to 0.1 eV per atom above the lowest, with another gap and another ranking of the magnetic orders.", "r²SCAN puts the filled 5f levels of plutonium too high and the empty ones too low, so the real gap may be much wider than r²SCAN's, as it was by 1.5 to 2 eV in our tests of three dioxides.", "The ground state's two gaps alone don't show whether spin–orbit coupling has inverted the bands.", "With spin–orbit coupling a gap in r²SCAN is usually too narrow, unless the bands are inverted, so it needn't be nearer the real one than the gap without.", "r²SCAN can choose the wrong magnetic order, or give one to a crystal that really has none."], "caution": "The crystal's structure or ground state is in some doubt; see the notes after the results.", "structure": {"cell": {"a": 5.21, "c": 10.219}, "sites": [["Hg", "2b", 0, 0, 0], ["Rh", "2c", "1/3", "2/3", 0.25], ["Pu", "2d", "2/3", "1/3", 0.25], ["O", "12i", 0.0029, 0.3558, 0.1405]], "relaxed_in": "r²SCAN", "starting_structure": "a calculated one from the Alexandria database"}, "values": {"filled_shells": {"Hg 5d": {"electrons_per_atom": 9.9, "centre_eV": -5.68, "lower_mark_eV": -6.9, "upper_mark_eV": -3.1}, "Rh 4d": {"electrons_per_atom": 7.1, "centre_eV": -3.04, "lower_mark_eV": -6.2, "upper_mark_eV": -0.4}, "Pu 6d": {"electrons_per_atom": 1.5, "centre_eV": -4.95, "lower_mark_eV": -6.7, "upper_mark_eV": -2.5}, "Pu 5f": {"electrons_per_atom": 4.8, "centre_eV": -2.61, "lower_mark_eV": -4.8, "upper_mark_eV": -0.9}, "O 2p": {"electrons_per_atom": 4.6, "centre_eV": -3.82, "lower_mark_eV": -6.3, "upper_mark_eV": -1.4}}, "shares_within_0.3_eV_of_the_valence_band_top_percent": {"O 2p": 45, "Rh 4d": 36, "Pu 5f": 11, "Hg 5d": 4, "the rest": 3}, "shares_within_0.3_eV_of_the_conduction_band_bottom_percent": {"Pu 5f": 71, "O 2p": 19, "Rh 4d": 6, "the rest": 4}, "shares_of_the_highest_filled_state_percent": {"O 2p": 47, "Rh 4d": 27, "Pu 5f": 18, "Hg 5d": 5, "the rest": 3}, "shares_of_the_lowest_empty_state_percent": {"Pu 5f": 76, "O 2p": 15, "Rh 4d": 4, "the rest": 5}}, "ground_state": {"method": "r²SCAN", "program": "our DFT code", "energy_above_hull_meV_per_atom": 121, "magnetic_order": "antiferromagnetic"}, "notes_on_the_results": {"notes": ["The remaining notes are on the crystal's structure and ground state.", "The ground state's moments on plutonium are the spins alone, without the orbital moments that spin–orbit coupling brings. The real moments on plutonium, and their order, may be quite different, or they may vanish."]}, "run_times": {"this_property": ["Our DFT code, r²SCAN single point with density of states (18 atoms, 147 k-points, 864-point k-mesh for the density of states, spin-polarised): 90 s on 16 vCPUs (Intel Xeon)."]}}